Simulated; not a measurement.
{"formula": "NiPS", "space_group": "P2_13", "property": "relaxed structure and formation energy", "method": {"name": "r²SCAN", "program": "dft", "known_error": "On magnetic metals in our tests, it missed measured formation enthalpies by 0.08 eV per atom and volumes by 2% on average. Its competing phases and elements may have used one too. Put on one zero, their energies agreed within 0.13 meV per atom in nine of ten, but about one magnetic run in fifty ended in another state."}, "notes": ["A learned potential took the relaxation's first steps, and DFT finished it. No distortion of lower symmetry was looked for, except any that an order of spins or orbitals brings, so the crystal may be unstable against one.", "The hull is built from a list of measured and predicted phases of these elements, in the same method. Most of those were relaxed by a learned potential and then loosely by DFT, which in a few left the potential's cell as it was.", "In our tests the cohesive energies of 22 transition metals missed by 0.4 eV per atom on average, and a compound carries its elements' errors in proportion.", "The states at the Fermi level are averaged over about 0.1 eV.", "A real form can lie above another if it is made at high pressure or temperature. DFT can also misrank two forms, as r²SCAN puts rutile above anatase, and hcp Co above bcc."], "caution": "Some of these results are doubtful; see the notes after them.", "values": {"formation_energy_eV_per_atom": -0.423, "energy_above_hull_meV_per_atom": 32, "cohesive_energy_eV_per_atom": 4.09, "band_gap_eV": 0.0, "states_at_fermi_level_per_eV_per_atom": 0.53, "unenhanced_sommerfeld_coefficient_mJ_per_K2_per_mol_of_atoms": 1.25, "density_g_per_cm3": 4.75, "volume_Å3_per_atom": 14.17, "magnetic_order": "ferromagnetic", "kind_of_order_is_decided_in_this_method": false, "net_moment_μB_per_formula_unit": 0.53, "dimensions_of_bonding": 3, "is_polar": false, "nearest_neighbours_Å": {"P–S": 2.13, "Ni–P": 2.3}, "neighbours": {"Ni": "3 P at 2.30 Å and 3 S at 2.35 Å [NiP₃S₃ octahedron, angles 86 to 96°]", "P": "1 S at 2.13 Å and 3 Ni at 2.30 Å", "S": "1 P at 2.13 Å and 3 Ni at 2.35 Å"}, "shortest_distances_of_other_pairs_Å": {"Ni–Ni": 3.87}, "lowest_mixture_of_other_formulas": [{"formula": "NiPS3", "space_group": "C2/m", "share_of_atoms": 0.556, "formation_energy_eV_per_atom": -0.42, "structure_is_from": "the Materials Project"}, {"formula": "Ni5P4", "space_group": "P6_3mc", "share_of_atoms": 0.333, "formation_energy_eV_per_atom": -0.504, "structure_is_from": "the Materials Project"}, {"formula": "NiP2", "space_group": "Pnnm", "share_of_atoms": 0.111, "formation_energy_eV_per_atom": -0.436, "structure_is_by_analogy": true}], "energy_above_that_mixture_meV_per_atom": 27}, "measured": ["Measured at an unlisted temperature: a = 5.539 Å (Foecker and Jeitschko, Journal of Solid State Chemistry, 2001; COD 9012257). The relaxed volume is 0.1% larger. In the measured cell, the relaxed fractional coordinates put every atom within 0.06 Å of its measured place.", "Measured: volume 14.16 Å³/atom (diffraction)."], "structure": {"cell": {"a": 5.54}, "sites": [["Ni", "4a", 0.0056, 0.0056, 0.0056], ["P", "4a", 0.611, 0.611, 0.611], ["S", "4a", 0.3887, 0.3887, 0.3887]], "relaxed_in": "r²SCAN", "before_relaxation": {"source": "a measured one from the Crystallography Open Database", "space_group": "P2_13", "cell": {"a": 5.539}, "sites": [["Ni", "4a", 0, 0, 0], ["P", "4a", 0.6118, 0.6118, 0.6118], ["S", "4a", 0.3882, 0.3882, 0.3882]]}}, "notes_on_the_results": {"notes": ["Through its 3 S, Ni shares corners with 6 Ni (Ni–S–Ni 115°). That count leaves out P.", "The formation energy is relative to ferromagnetic fcc Ni, black P (measured enthalpies usually start from red P or else from white P, which lies higher) and orthorhombic S₈.", "The crystal lies 32 meV per atom above another structure of this formula, one built by analogy with a form of PdPS, in space group Pbcn. That structure has a formation energy of −0.455 eV per atom and 16.1 Å³ per atom, and is listed with 24 atoms in its primitive cell. On its own mesh of k-points, that structure's gap is 0.9 eV in r²SCAN (a full calculation, which looks between those k-points, may find it up to 1 eV narrower, or closed).", "The NiP₂ in the mixture lies 20 meV per atom below a measured form, which is in space group C2/c (COD 1526196).", "The relaxed crystal is itself among the listed phases, one from the Materials Project, and the Materials Project or the COD lists a sample in its space group.", "The magnetic order is undecided, since the lowest states are too close to rank with confidence. DFT often gives a metal weak moments that the real one lacks, so this one's may not be real."]}, "run_times": {"relaxation_and_ground_state": ["r²SCAN single point, 5 runs (12 atoms): from 9 s (250 k-points, spin-polarised, light settings) to 21 s (256 k-points, spin-polarised, light settings) on 4 vCPUs (AMD EPYC), summing to 74 s.", "r²SCAN single point, 12 runs (spin-polarised): from 15 s (24 atoms, 5×5×5 k-mesh, light settings) to 96 s (24 atoms, 432 k-points) on 16 vCPUs (AMD EPYC), summing to 7.0 min.", "r²SCAN relaxation, 4 runs: from 7 s (12 atoms, 250 k-points, 4 steps) to 2.2 min (24 atoms, 432 k-points, spin-polarised, 4 steps) on 16 vCPUs (AMD EPYC), summing to 2.9 min.", "r²SCAN single point with band energies (12 atoms, 864 k-points, bands at 98 k-points, spin-polarised): 30 s on 16 vCPUs (AMD EPYC).", "Together these used 2.9 vCPU-hours."]}}